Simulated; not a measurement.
{"formula": "Sr3Cu11", "space_group": "Immm", "property": "relaxed structure and formation energy", "method": {"name": "r²SCAN", "program": "dft", "known_error": "On alloys and other crystals with few anions or none in our tests, it missed measured formation enthalpies by 0.05 eV per atom and volumes by 1.5% on average. Its competing phases and elements may have used any of our builds. Put on one zero, their energies agreed within 0.13 meV per atom in nine of ten, but about one magnetic run in fifty ended in another state."}, "notes": ["A learned potential took the relaxation's first steps, and DFT finished it. No distortion of lower symmetry was looked for, except any that an order of spins or orbitals brings, so the crystal may be unstable against one.", "The hull is built from a list of measured and predicted phases of these elements, in the same method. Most of those were relaxed by a learned potential and then loosely by DFT, which in a few left the potential's cell as it was.", "In our tests the cohesive energies of 22 transition metals missed by 0.4 eV per atom on average, and a compound carries its elements' errors in proportion.", "The states at the Fermi level are averaged over about 0.1 eV.", "A label such as Sr1 counts that element's sites, in the structure's order.", "The formation energy is relative to fcc Sr (ferromagnetic in r²SCAN, unlike the real metal; the moments lower that metal by about 8 meV per Sr atom) and fcc Cu.", "Our list of phases has no other structure of this formula, so none was compared."], "structure": {"cell": {"a": 4.127, "b": 9.976, "c": 12.256}, "sites": [["Sr", "2a", 0, 0, 0], ["Sr", "4i", 0, 0, 0.307], ["Cu", "2d", 0.5, 0, 0.5], ["Cu", "4h", 0, 0.2218, 0.5], ["Cu", "8l", 0, 0.283, 0.1038], ["Cu", "8l", 0, 0.2939, 0.3044]], "relaxed_in": "r²SCAN", "before_relaxation": {"source": "a calculated one from the Alexandria database", "space_group": "Immm", "cell": {"a": 4.161, "b": 9.992, "c": 12.484}, "sites": [["Sr", "2a", 0, 0, 0], ["Sr", "4i", 0, 0, 0.3077], ["Cu", "2d", 0.5, 0, 0.5], ["Cu", "4h", 0, 0.2247, 0.5], ["Cu", "8l", 0, 0.2823, 0.1046], ["Cu", "8l", 0, 0.2988, 0.3049]]}}, "values": {"formation_energy_eV_per_atom": -0.016, "energy_above_hull_meV_per_atom": 40, "cohesive_energy_eV_per_atom": 3.46, "band_gap_eV": 0.0, "states_at_fermi_level_per_eV_per_atom": 0.34, "unenhanced_sommerfeld_coefficient_mJ_per_K2_per_mol_of_atoms": 0.8, "density_g_per_cm3": 6.33, "volume_Å3_per_atom": 18.02, "magnetic_order": "none", "dimensions_of_bonding": 3, "is_polar": false, "nearest_neighbours_Å": {"Cu–Cu": 2.42, "Sr–Cu": 2.93}, "neighbours": {"Sr1": "16 Cu (4 at 3.10, 4 at 3.46 and 8 at 3.77 Å) and 2 Sr at 3.76 Å", "Sr2": "14 Cu at 2.93 to 3.24 Å and 1 Sr at 3.76 Å", "Cu1": "8 Cu (4 at 2.51 and 4 at 3.03 Å) and 4 Sr at 3.14 Å", "Cu2": "8 Cu (4 at 2.42, 2 at 2.50 and 2 at 3.03 Å) and 4 Sr (2 at 3.24 and 2 at 3.46 Å)", "Cu3": "7 Cu at 2.42 to 2.55 Å and 3 Sr (1 at 3.10 and 2 at 3.18 Å)", "Cu4": "6 Cu at 2.46 to 2.61 Å and 5 Sr (1 at 2.93, 2 at 3.22 and 2 at 3.77 Å)"}, "lowest_mixture_of_other_formulas": [{"formula": "SrCu3", "space_group": "R-3m", "share_of_atoms": 0.8, "formation_energy_eV_per_atom": -0.062, "structure_is_from": "OQMD"}, {"formula": "SrCu13", "space_group": "Fm-3c", "share_of_atoms": 0.2, "formation_energy_eV_per_atom": -0.031, "structure_is_by_analogy": true}], "energy_above_that_mixture_meV_per_atom": 40}, "notes_on_the_results": {"notes": ["The relaxed crystal is itself among the listed phases, one from Alexandria.", "No lower state came from starting with parallel spins."]}, "run_times": {"relaxation_and_ground_state": ["The learned potential PET-MAD, first guess at the structure, which DFT may not use (14 atoms): 15 s on 4 vCPUs (AMD EPYC).", "r²SCAN single point, 5 runs (14 atoms): from 12 s (40 k-points, spin-polarised) to 43 s (375 k-points) on 4 vCPUs (Intel Xeon), summing to 2.0 min.", "r²SCAN relaxation (14 atoms, 135 k-points, 5 steps): 31 s on 4 vCPUs (Intel Xeon 6975P-C).", "r²SCAN relaxation (14 atoms, 375 k-points, 5 steps): 38 s on 16 vCPUs (Intel Xeon).", "r²SCAN single point with band energies (14 atoms, 192 k-points, bands at 166 k-points): 87 s on 4 vCPUs (Intel Xeon 6975P-C).", "Together these used 27 vCPU-minutes."]}}